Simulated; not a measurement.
{"formula": "BaSrRh4Sn2", "space_group": "P-6m2", "property": "electric field gradients and quadrupole couplings", "method": {"name": "r²SCAN", "program": "dft", "known_error": "In our tests on 74 crystals, 83 quadrupole couplings of various elements lay typically 10% from the measured ones, and within 25% four times in five, though small ones can be far off."}, "notes": ["The gradients are for atoms at rest. Vzz is the tensor's principal value of largest size. A coupling is the size of eQVzz/h, for the isotope's tabulated quadrupole moment Q (Stone, IAEA, INDC(NDS)-0833, 2021). A site's number counts its element's sites in the structure's order.", "Spin–orbit coupling is left out, which can move the gradients at and beside Sn. In our tests it moved some heavy elements' by next to nothing, and Bi's in Bi₂Se₃ by over half."], "caution": "Some of these results are doubtful; see the notes after them.", "values": {"sites": {"Ba": {"Vzz_1e21_V_per_m2": -18.5, "asymmetry": 0.0, "Vzz_axis": "along c (towards a neighbouring Rh)", "isotope": "137Ba", "quadrupole_coupling_size_MHz": 105, "highest_NQR_line_MHz": 52.7}, "Sr": {"Vzz_1e21_V_per_m2": -9.69, "asymmetry": 0.0, "isotope": "87Sr", "quadrupole_coupling_size_MHz": 71.4, "highest_NQR_line_MHz": 11.9}, "Rh1": {"Vzz_1e21_V_per_m2": 4.64, "asymmetry": 0.0}, "Rh2": {"Vzz_1e21_V_per_m2": 5.29, "asymmetry": 0.0}, "Sn": {"Vzz_1e21_V_per_m2": 19.7, "asymmetry": 0.0}}}, "structure": {"cell": {"a": 4.551, "c": 10.875}, "sites": [["Ba", "1a", 0, 0, 0], ["Sr", "1d", "1/3", "2/3", 0.5], ["Rh", "2g", 0, 0, 0.2938], ["Rh", "2h", "1/3", "2/3", 0.2212], ["Sn", "2i", "2/3", "1/3", 0.2587]], "relaxed_in": "r²SCAN", "starting_structure": "a calculated one from the Open Quantum Materials Database"}, "ground_state": {"method": "r²SCAN", "program": "dft", "energy_above_hull_meV_per_atom": 53, "magnetic_order": "none"}, "notes_on_the_results": {"notes": ["At Sr, Rh1, Rh2 and Sn, a coarser mesh of k-points may change the gradient by up to a quarter, or by 0.04 × 10²¹ V/m² where it is small."]}, "run_times": {"this_property": ["r²SCAN single point with electric field gradients (8 atoms, 2,592 k-points): 25 s on 16 vCPUs (AMD EPYC).", "r²SCAN single point with electric field gradients (8 atoms, 1,176 k-points): 38 s on 4 vCPUs (AMD EPYC).", "Together these used 9.2 vCPU-minutes."]}}